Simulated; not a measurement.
{"formula": "Li4FeP6O18", "space_group": "P1", "property": "orbital make-up of the electronic states", "method": {"name": "r²SCAN+U (U = 2.5 eV on Fe), with Löwdin's projections of the states", "program": "our DFT code", "known_error": "In our tests on eleven compounds of Cr to Ni, VASP's U, which acts on other orbitals than our DFT code's, gave the d states 1 to 9 points more of the valence edge, in one made the lowest empty state another band's, and moved the d states' centre up by up to 0.4 eV and the anion's p down by up to 0.6 in the five where those were compared, while another choice of orbitals often changes a share by 10 to 60% of itself."}, "notes": ["Our DFT code projects the states on free atoms' orbitals, made orthogonal by Löwdin's method, and our own script averages over energy, so counts and shares are approximate.", "A shell's centre is the mean energy of the middle 80% of its filled states, over all its element's atoms, and its marks are the means around their 10% and 90% points. Its count includes its share of the bonds, so a formally empty shell has one too.", "Energies are from the valence-band top, and states are counted down to −12 eV. A shell may have gaps between its marks, so its centre is a mean and needn't be a level. Weight in a distant band can pull a mark far out, and the centre too.", "The U lowers the filled states of the shell that it acts on and raises the empty ones, so these figures depend on its size.", "The shares of the highest filled and the lowest empty state are means over any states that are degenerate with them. Those within 0.3 eV can differ, since a flatter band nearby can outweigh that state.", "The rest of the states lies in shells that aren't named, such as most elements' outer s, or in no orbital, as between the atoms. Most metals' empty p shells aren't projected on, so their neighbours' counts and shares take in part of that weight.", "The remaining notes are on the crystal's structure and ground state.", "In our tests on oxides, the gap in r²SCAN with a U missed measured ones by 0.5 eV on average, and was about as often too wide as too narrow.", "r²SCAN+U can choose the wrong magnetic order, or give one to a crystal that really has none."], "caution": "Some of these results are doubtful; see the notes after them.", "values": {"filled_shells": {"Fe 3d": {"electrons_per_atom": 6.2, "centre_eV": -3.2, "lower_mark_eV": -6.1, "upper_mark_eV": -0.2}, "P 3p": {"electrons_per_atom": 1.1, "centre_eV": -7.43, "lower_mark_eV": -11.4, "upper_mark_eV": -3.7}, "O 2p": {"electrons_per_atom": 5.0, "centre_eV": -4.73, "lower_mark_eV": -8.9, "upper_mark_eV": -2.5}}, "shares_within_0.3_eV_of_the_valence_band_top_percent": {"Fe 3d": 91, "O 2p": 7, "the rest": 1}, "shares_within_0.3_eV_of_the_conduction_band_bottom_percent": {"Fe 3d": 93, "O 2p": 3, "P 3p": 1, "the rest": 4}, "shares_of_the_highest_filled_state_percent": {"Fe 3d": 91, "O 2p": 8, "the rest": 1}, "shares_of_the_lowest_empty_state_percent": {"Fe 3d": 87, "O 2p": 3, "P 3p": 1, "the rest": 9}, "other_spins_edge_below_the_valence_band_top_eV": 1.33, "other_spins_edge_above_the_conduction_band_bottom_eV": 0.4, "top_and_bottom_have_opposite_spins": false}, "structure": {"cell": {"a": 7.235, "b": 7.448, "c": 8.367, "alpha": 105.02, "beta": 104.68, "gamma": 112.88}, "sites": [["Li", "1a", 0, 0, 0], ["Li", "1a", 0.0727, 0.5059, 0.5054], ["Li", "1a", 0.2333, 0.9178, 0.7562], ["Li", "1a", 0.8234, 0.5431, 0.7144], ["Fe", "1a", 0.405, 0.3849, 0.0426], ["P", "1a", 0.2938, 0.7718, 0.0702], ["P", "1a", 0.4572, 0.1831, 0.3349], ["P", "1a", 0.5878, 0.8019, 0.6531], ["P", "1a", 0.6625, 0.1283, 0.0911], ["P", "1a", 0.7944, 0.7358, 0.4152], ["P", "1a", 0.9531, 0.1536, 0.6682], ["O", "1a", -0.0014, 0.3606, 0.6578], ["O", "1a", 0.1219, 0.7824, 0.935], ["O", "1a", 0.1182, 0.1389, 0.8088], ["O", "1a", 0.2588, 0.5626, 0.0719], ["O", "1a", 0.3061, 0.2192, 0.2029], ["O", "1a", 0.3509, 0.9274, 0.2714], ["O", "1a", 0.3616, 0.7539, 0.632], ["O", "1a", 0.521, 0.8804, 0.0492], ["O", "1a", 0.5229, 0.1788, 0.9616], ["O", "1a", 0.5295, 0.291, 0.5304], ["O", "1a", 0.5798, 0.6869, 0.4577], ["O", "1a", 0.675, 0.2371, 0.29], ["O", "1a", 0.7214, 0.63, 0.2175], ["O", "1a", 0.7214, 0.7588, 0.7893], ["O", "1a", 0.7228, 0.0487, 0.6839], ["O", "1a", 0.8834, 0.1753, 0.1037], ["O", "1a", 0.9058, 0.9893, 0.4739], ["O", "1a", 0.9426, 0.6899, 0.5393]], "relaxed_in": "r²SCAN+U (U = 2.5 eV on Fe)", "starting_structure": "a calculated one from the Alexandria database"}, "ground_state": {"method": "r²SCAN+U", "program": "our DFT code", "energy_above_hull_meV_per_atom": 52, "magnetic_order": "ferromagnetic", "kind_of_order_is_decided_in_this_method": false}, "notes_on_the_results": {"notes": ["What a shell has below the lowest energy that is counted, as in the 2s bands of N, O and F, is left out, so its count can be short. That limit may run through a band here, so the marks and centres of P 3p may depend on it.", "The remaining notes are on the crystal's structure and ground state.", "Started from a learned potential's guess instead, DFT relaxes the crystal into another form, with space group P1 and 12.32 Å³ per atom, which is 11 meV per atom lower, and which the energy above the hull doesn't count.", "The magnetic order is undecided, since the lowest states are too close to rank with confidence. The spins lie 7.2 Å or more apart and hardly couple, so they would be paramagnetic at all but the lowest temperatures.", "The electrons with a U may settle in several states, and this is the lowest that a search found in this cell."]}, "run_times": {"this_property": ["Our DFT code, r²SCAN+U single point with density of states (29 atoms, 4×4×4 k-mesh, 648-point k-mesh for the density of states, spin-polarised): 9.6 min on 16 vCPUs (AMD EPYC)."]}}